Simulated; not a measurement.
{"formula": "RuIn3", "space_group": "P4_2/mnm", "property": "core-level shift in X-ray photoemission", "of": {"line": "Ru 3d", "reference": "ruthenium, in space group 194"}, "method": {"name": "r²SCAN without spin–orbit coupling, with a core electron taken out of one atom in a supercell of 32 atoms, and the valence electrons relaxed (ΔSCF). Our own script subtracts the reference crystal's result", "program": "VASP 6.6.1, with our DFT code and pydefect 0.10.1 for a charged supercell's images", "known_error": "In our tests on 31 lines of mostly covalent crystals with a gap and no oxygen or halogen, it missed the measured shifts by 0.3 eV on average, usually too high, and by about 0.9 in diamond, AlN and ZnS, while in ionic oxides most shifts were about 1 eV too high."}, "notes": ["The hole leaves the supercell charged. The screening part includes a correction of +0.11 eV for its periodic images, with the electrons' permittivity of 21.6 to 21.7 that our DFT code gives in r²SCAN.", "Counted from the valence band's top, as the known error's measurements of such crystals are too, a shift tells as much of that top as of the atom's charge. Counted from the Fermi level, as most spectra are, the line would lie higher by up to that top's real distance from the conduction band. The top is r²SCAN's, whose error differs between kinds of state, so a small shift between two crystals with unlike tops may be the functional's.", "A positive shift is a higher binding energy than the reference's. The initial-state part is from the level's depth in the ground state, and the screening part is positive where the hole is screened less well than in the reference. Satellites, vibrations and surfaces are left out.", "The level's depth is from the crystal's own cell, and the screening part from two runs of the supercell with the same settings, with the hole and without. There the hole's atom is a species of its own, and the others may have softer PAW files.", "The reference was calculated at its measured structure.", "The remaining notes are on the crystal's structure and ground state.", "In an intermetallic compound, boride, carbide or silicide of a transition metal, the gap in r²SCAN can be too wide as well as too narrow."], "structure": {"cell": {"a": 7.022, "c": 7.297}, "sites": [["Ru", "4f", 0.156, 0.156, 0], ["In", "4c", 0, 0.5, 0], ["In", "8j", 0.3448, 0.3448, 0.2636]], "relaxed_in": "r²SCAN", "starting_structure": "a calculated one from the Materials Project"}, "values": {"binding_energy_from_the_valence_band_top_eV": 279.13, "binding_energy_shift_eV": -0.87, "initial_state_part_eV": -1.19, "screening_part_eV": 0.32, "counted_from": "the valence band's top", "reference_counted_from": "the Fermi level"}, "ground_state": {"method": "r²SCAN", "program": "our DFT code", "energy_above_hull_meV_per_atom": 0, "magnetic_order": "none"}, "notes_on_the_results": {"notes": ["The remaining notes are on the crystal's structure and ground state.", "The crystal's relaxation began in space group P-4n2 with 16 atoms in the primitive cell, and ended within 0.03 Å of the higher symmetry of space group P4_2/mnm."]}, "run_times": {"this_property": ["Our DFT code, r²SCAN DFPT permittivity and Born charges with their ground state (16 atoms, 5×5×5 k-mesh, 5×5×5 k-mesh for the density and further k-points of its own for the field's response): 21 s on 16 vCPUs (AMD EPYC).", "pydefect, image-charge correction: 1 s on 4 vCPUs (Intel Xeon).", "Its runs, timed or not, include those on its reference."]}}